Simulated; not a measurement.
{"material": "amorphous C₆₅H₂₂Si₁₃ at 2.106 g/cm³", "nominal_atomic_percent": {"C": 65.0, "H": 22.0, "Si": 13.0}, "how_its_cells_were_made": "Learned potentials (NEPs) cooled 6 melts of about 118 atoms (starting temperature 3900 to 4000 K) at 8.8 to 35 K/ps, at the stated density. Of several coolings of each, the amorphous one of lowest energy was annealed by the learned potential PET-MAD. The amorphous ones were 5 from NEP89. VASP, in r²SCAN+rVV10 without spin, then relaxed each glass's atoms at 0 K. Springs hindered gas molecules from forming while it was hot. The density is an input. So fast a quench leaves far more dangling bonds than a real film has, and the composition may really crystallise or unmix.", "remarks": ["Some of these results are doubtful; see the notes after them."], "cell": "Number 1 of 5. One cell's values scatter about the glass's.", "atoms_in_the_cell": {"C": 76, "H": 26, "Si": 15}, "structure": {"method": "A learned potential's quench, last relaxed in r²SCAN+rVV10 by our DFT code.", "cubic_cell_side_angstrom": 10.236, "positions_angstrom": {"C": [[7.28, 4.82, 9.7], [5.44, 2.08, 7.97], [1.65, 10.23, 6.12], [6.56, 1.1, 2.09], [0.66, 0.81, 5.45], [0.17, 8.58, 10.14], [6.39, 2.25, 0.08], [8.68, 1.95, 5.53], [6.24, 8.9, 3.04], [9.69, 7.1, 7.33], [1.4, 9.8, 7.45], [5.15, 8.87, 5.44], [1.35, 5.29, 1.99], [9.06, 2.72, 4.43], [8.55, 10.06, 9.76], [0.04, 9.84, 7.92], [2.86, 9.92, 5.42], [3.75, 9.12, 7.56], [1.96, 1.14, 2.03], [7.41, 2.02, 6.21], [6.37, 8.18, 5.94], [1.59, 8.31, 0.16], [5.56, 5.51, 6.98], [4.04, 8.36, 9.89], [3.96, 9.81, 1.85], [1.03, 2.89, 0.14], [0.85, 1.35, 4.17], [9.28, 0.09, 7.03], [0.62, 5.81, 5.57], [1.77, 6.28, 7.7], [10.22, 2.39, 3.68], [4.48, 5.11, 3.29], [0.41, 3.09, 2.49], [7.59, 4.33, 0.71], [6.63, 4.03, 8.72], [7.08, 7.36, 1.15], [7.57, 8.57, 6.6], [8.85, 7.16, 5.06], [4.79, 8.7, 8.52], [2.91, 10.2, 4.02], [3.98, 9.3, 6.14], [9.87, 6.26, 4.7], [4.97, 8.72, 3.91], [3.93, 9.58, 3.22], [5.9, 8.23, 1.67], [7.9, 9.92, 6.93], [6.7, 4.46, 7.3], [7.98, 6.93, 2.1], [9.63, 0.99, 6.03], [6.52, 3.32, 6.22], [7.08, 2.46, 2.3], [5.59, 9.96, 8.85], [6.45, 4.2, 4.86], [2.61, 8.77, 9.59], [10.05, 2.65, 9.84], [3.35, 3.34, 10.11], [6.98, 0.8, 6.84], [1.98, 3.8, 9.83], [7.05, 3.07, 1.05], [0.18, 4.53, 2.15], [9.71, 3.08, 8.47], [0.57, 6.36, 6.86], [3.14, 0.65, 1.31], [1.92, 0.82, 3.41], [4.89, 9.12, 0.82], [1.3, 2.37, 1.57], [2.53, 9.31, 8.21], [4.99, 4.17, 4.42], [6.56, 0.13, 3.04], [5.12, 2.75, 6.67], [9.83, 9.52, 9.22], [6.13, 1.03, 0.66], [6.08, 2.79, 9.03], [5.93, 0.75, 7.83], [8.71, 7.56, 6.42], [5.57, 10.17, 10.22]], "H": [[3.12, 7.25, 2.19], [4.79, 1.97, 5.97], [1.37, 3.22, 5.8], [7.76, 9.32, 9.76], [2.6, 5.81, 7.17], [4.73, 3.13, 4.15], [9.62, 4.17, 8.41], [8.91, 9.19, 3.38], [3.61, 2.5, 9.46], [0.27, 2.8, 7.77], [8.17, 0.67, 9.2], [3.09, 0.69, 0.23], [2.09, 7.3, 7.86], [9.96, 5.97, 3.67], [5.12, 5.03, 2.41], [5.24, 7.39, 1.95], [6.84, 0.48, 4.04], [9.33, 2.09, 0.18], [8.7, 0.11, 0.57], [4.62, 5.84, 0.89], [8.77, 2.66, 8.12], [0.87, 7.91, 2.7], [7.68, 4.93, 7.13], [3.08, 6.96, 4.73], [4.15, 4.07, 9.97], [9.85, 8.6, 0.85]], "Si": [[3.97, 6.44, 9.93], [1.72, 7.18, 1.72], [7.97, 8.04, 3.6], [9.67, 6.98, 9.22], [6.17, 6.3, 5.43], [3.38, 2.62, 1.65], [7.38, 6.68, 9.63], [4.21, 4.37, 6.19], [7.71, 3.64, 3.61], [1.97, 4.47, 5.27], [4.43, 6.82, 4.1], [1.74, 5.6, 9.45], [8.6, 5.14, 2.04], [5.51, 6.87, 8.27], [2.74, 4.46, 3.01]]}}, "density": {"method": "It's an input.", "g_per_cm3": 2.11}, "pressure": {"method": "The static pressure at that density, in r²SCAN+rVV10 by our DFT code.", "known_error": "It was within 1.5 GPa of VASP's in 19 films. It depends on the quench, and isn't a prediction of a deposited film's stress.", "gpa": -0.8}, "thermal_conductivity": {"method": "Calculated by the harmonic theory of Allen and Feldman, in r²SCAN+rVV10 without spin, by our plane-wave PAW DFT code. That relaxed the cell's atoms again at its volume, to 0.003 eV/Å, and found its force constants by perturbation theory, at 500 eV and the k-point (¼, ¼, ¼). They were interpolated to 4×4×4 wavevectors. The long-ranged forces of the Born charges are left out in this cell, where the filled and empty levels at that k-point, which may be a defect's, lie within 0.5 eV, and the levels there are smeared by 0.05 eV. A mode's diffusivity sums its couplings to the others by the heat flux, and we gave that sum's delta function a Gaussian's standard deviation of 2.2 meV, which is four spacings of the lower half of the modes. The modes have Bose–Einstein statistics, and the structure is frozen at every temperature. Anharmonicity, the long free paths of sound waves, any electrons' heat and a film's interfaces are left out.", "known_error": "It failed its check, and can read far too low. For 17 films of silicon nitride, silicon and carbon at room temperature, it gave a median 0.7 of the measured value, and 0.4 to 1.0 for eight in ten. It told them apart no better than one constant does. Hydrogenated silicon came out at a third of the measured value, and a bulk diamond-like carbon at under a tenth. Three carbon films read 0.8 to 1.5 at room temperature, and 0.4 to 0.9 at 100 K.", "cautions": ["Some of these results are doubtful; see the notes after them."], "at_300_k_w_per_m_k": 1.03, "along_x_y_and_z_at_300_k_w_per_m_k": [1.06, 0.894, 1.14], "by_temperature_w_per_m_k": {"100 K": 0.372, "150 K": 0.591, "200 K": 0.773, "250 K": 0.918, "300 K": 1.03, "400 K": 1.19, "500 K": 1.29, "600 K": 1.36}, "notes_on_the_results": {"cautions": ["In this cell, halving or doubling the Gaussian changes the value at 100 K by 11%."]}}, "notes_on_the_results": {"remarks": ["1 of the 6 melts ended with crystallites or stacked layers, and is left out."]}, "run_times": ["r²SCAN+rVV10 relaxation, perturbation theory and Allen–Feldman sums in our DFT code (117 atoms): 530 s on 16 vCPUs (AMD EPYC)."]}